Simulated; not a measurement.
{"formula": "La6MgSn2S14", "space_group": "P3", "property": "Seebeck coefficient against doping and temperature", "of": {"carriers": "holes"}, "method": {"name": "Boltzmann equation at a constant relaxation time, on HSE06's bands with spin–orbit coupling, as our own script fitted them to its levels and r²SCAN's", "program": "The DFT code and BoltzTraP2 26.3.1", "known_error": "In our only tests with gaps over 1 eV in r²SCAN, on three oxides and TiCoSb, whose gaps reach 2.2 eV, it fell short of all 14 measured coefficients, typically by a third."}, "notes": ["BoltzTraP2 interpolated the bands from 187 k-points that symmetry leaves distinct, and misses further points near the edges by about 2 meV.", "Each mass is that of one parabolic band with as many holes and the same conductivity or Seebeck coefficient.", "The values without an axis are for grains of all orientations side by side.", "While one sign of carrier conducts, the coefficient depends on how the relaxation time changes with energy, and not on its length. The second set of values has scattering in proportion to the density of states, which in doped crystals missed measurements by more, nearly always falling short, and sometimes had the wrong sign.", "The highest power factor is sought among the dopings of 10¹⁷ to 10²¹ per cm³ that give the coefficient the carriers' own sign, and leave the Fermi level within 0.5 eV of the gap.", "Doping only moves the Fermi level in the static crystal's bands, which is crude at 10²¹ per cm³. Phonon drag and polarons are left out, and whether the crystal can be so doped or so heated isn't calculated.", "The remaining notes are on the crystal's structure and ground state.", "The gap in r²SCAN is typically 20 to 30% too narrow, by our tests."], "structure": {"cell": {"a": 10.38, "c": 6.04}, "sites": [["La", "3d", 0.1323, 0.3577, 0], ["La", "3d", 0.356, 0.2226, 0.4949], ["Mg", "1a", 0, 0, 0.7741], ["Sn", "1b", "1/3", "2/3", 0.4249], ["Sn", "1c", "2/3", "1/3", 0.9164], ["S", "1b", "1/3", "2/3", 0.8137], ["S", "1c", "2/3", "1/3", 0.3061], ["S", "3d", 0.0928, 0.5782, 0.2589], ["S", "3d", 0.0944, 0.2452, 0.5405], ["S", "3d", 0.2456, 0.1537, 0.0111], ["S", "3d", 0.5164, 0.0923, 0.7523]], "relaxed_in": "r²SCAN", "starting_structure": "a guess, made by putting other elements into another crystal's structure, and relaxing or resizing it with learned potentials"}, "values": {"net_doping_per_cm3": [1e+18, 1e+19, 1e+20, 1e+21], "seebeck_coefficient_microvolt_per_K": {"300 K": [469, 275, 113, 42], "600 K": [587, 390, 209, 83], "900 K": [665, 467, 276, 120]}, "seebeck_coefficient_with_scattering_by_density_of_states_microvolt_per_K": {"300 K": [404, 212, 44, -13], "600 K": [501, 304, 117, -7], "900 K": [570, 372, 179, 22]}, "seebeck_coefficient_by_axis_microvolt_per_K": {"a": {"300 K": [486, 293, 135, 37], "600 K": [610, 413, 229, 82], "900 K": [679, 481, 288, 119]}, "c": {"300 K": [461, 266, 100, 45], "600 K": [573, 377, 196, 84], "900 K": [655, 458, 268, 120]}}, "conductivity_over_relaxation_time_1e18_per_ohm_m_s": {"300 K": [0.038, 0.37, 3.0, 15], "600 K": [0.025, 0.25, 2.2, 13], "900 K": [0.017, 0.17, 1.6, 10]}, "conductivity_over_relaxation_time_by_axis_1e18_per_ohm_m_s": {"a": {"300 K": [0.018, 0.17, 1.6, 10], "600 K": [0.014, 0.14, 1.3, 8.6], "900 K": [0.01, 0.1, 0.98, 7.0]}, "c": {"300 K": [0.079, 0.76, 5.8, 23], "600 K": [0.048, 0.47, 4.0, 20], "900 K": [0.03, 0.3, 2.7, 17]}}, "fermi_level_below_the_valence_band_top_eV": {"300 K": [-0.08, -0.01, 0.07, 0.23], "600 K": [-0.23, -0.11, 0.02, 0.21], "900 K": [-0.42, -0.24, -0.05, 0.17]}, "conductivity_mass_in_electron_masses": {"300 K": [0.74, 0.76, 0.94, 1.9], "600 K": [1.1, 1.1, 1.3, 2.2], "900 K": [1.7, 1.7, 1.8, 2.7]}, "seebeck_mass_in_electron_masses": {"300 K": [0.83, 0.83, 0.9, 1.4], "600 K": [1.0, 1.0, 1.1, 1.4], "900 K": [1.3, 1.3, 1.3, 1.5]}, "highest_power_factor_over_relaxation_time_1e10_W_per_m_K2_s": {"300 K": 3.9, "600 K": 11, "900 K": 16}, "doping_at_that_power_factor_per_cm3": {"300 K": 5e+19, "600 K": 3e+20, "900 K": 5e+20}, "seebeck_coefficient_at_that_power_factor_microvolt_per_K": {"300 K": 148, "600 K": 140, "900 K": 163}, "gap_of_these_bands_eV": 3.0}, "ground_state": {"method": "r²SCAN", "program": "dft", "energy_above_hull_meV_per_atom": 0, "magnetic_order": "none"}, "notes_on_the_results": {"notes": ["The bands are r²SCAN's, corrected by a fit to HSE06's own levels at 45 k-points. Near the edges the fit misses a point that is left out of it by about 8 meV, on average.", "The bands have a gap of 3.00 eV, against a gap of 2.43 eV in r²SCAN with spin–orbit coupling. HSE06 places f bands only roughly, so these results would be unreliable if the narrow f bands of La lay near a band edge, which this calculation doesn't tell.", "Within 0.3 eV of their top, the valence bands have maxima at Γ (one valley), at Γ (one valley, 0.11 eV lower) and at Γ (one valley, 0.26 eV lower). Near the conduction band's bottom the fit misses one of HSE06's own levels by 31 meV."]}, "run_times": {"this_property": ["r²SCAN+SOC single point with band energies, 7 runs (23 atoms, 24 k-points): from 42 s (bands at 3 k-points) to 4.1 min (bands at 41 k-points) on 16 vCPUs, summing to 14 min.", "Gaussian-process model of a hybrid's correction to the bands, 4 runs: 2 to 3 s each on 4 vCPUs (AMD EPYC), summing to 9 s.", "HSE06+SOC single point with band energies, 6 runs (23 atoms, 9 k-points, light settings): from 4.9 min to 9.8 min (both of those: bands at 6 k-points) on 32 vCPUs (Intel Xeon), summing to 46 min.", "BoltzTraP2, band interpolation and Boltzmann transport (23 atoms, 48 bands, 187 irreducible k-points): 6 s on 4 vCPUs (AMD EPYC).", "BoltzTraP2, band interpolation and search for valleys (23 atoms, 48 bands, 187 irreducible k-points): 3 s on 4 vCPUs (AMD EPYC).", "Together these used 28 vCPU-hours."]}}